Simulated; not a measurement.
{"formula": "Y5Rh6Zn", "space_group": "Immm", "property": "electric field gradients and quadrupole couplings", "method": {"name": "r²SCAN", "program": "dft", "known_error": "In our tests on 74 crystals, 83 quadrupole couplings of various elements lay typically 10% from the measured ones, and within 25% four times in five, though small ones can be far off."}, "notes": ["The gradients are for atoms at rest. Vzz is the tensor's principal value of largest size. A coupling is the size of eQVzz/h, for the isotope's tabulated quadrupole moment Q (Stone, IAEA, INDC(NDS)-0833, 2021). A site's number counts its element's sites in the structure's order."], "caution": "Some of these results are doubtful; see the notes after them.", "structure": {"cell": {"a": 4.71, "b": 6.784, "c": 14.092}, "sites": [["Y", "2a", 0, 0, 0], ["Y", "4i", 0, 0, 0.3488], ["Y", "4j", 0.5, 0, 0.1725], ["Rh", "4h", 0, 0.2576, 0.5], ["Rh", "8l", 0, 0.2525, 0.1632], ["Zn", "2d", 0.5, 0, 0.5]], "relaxed_in": "r²SCAN", "starting_structure": "a calculated one from the Alexandria database"}, "values": {"sites": {"Y1": {"Vzz_1e21_V_per_m2": 3.49, "asymmetry": 0.02}, "Y2": {"Vzz_1e21_V_per_m2": 0.89, "asymmetry": 0.33}, "Y3": {"Vzz_1e21_V_per_m2": 1.19, "asymmetry": 0.27}, "Rh1": {"Vzz_1e21_V_per_m2": -5.8, "asymmetry": 0.69}, "Rh2": {"Vzz_1e21_V_per_m2": -5.75, "asymmetry": 0.55}, "Zn": {"Vzz_1e21_V_per_m2": 1.31, "asymmetry": 0.41, "Vzz_axis": "along a", "isotope": "67Zn", "quadrupole_coupling_size_MHz": 3.86, "highest_NQR_line_MHz": 1.12}}}, "ground_state": {"method": "r²SCAN", "program": "dft", "energy_above_hull_meV_per_atom": 32, "magnetic_order": "none"}, "notes_on_the_results": {"notes": ["At Y1, Y2, Y3, Rh1 and Rh2, a coarser mesh of k-points may change the gradient by up to a quarter, or by 0.04 × 10²¹ V/m² where it is small."]}, "run_times": {"this_property": ["r²SCAN single point with electric field gradients, 2 runs (12 atoms): 12 s (432 k-points) and 17 s (960 k-points) on 16 vCPUs (AMD EPYC)."]}}